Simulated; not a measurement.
{"formula": "BaUNi2As2", "space_group": "P-3m1", "property": "magnetic ground state among collinear orders", "method": {"name": "r²SCAN", "program": "dft", "known_error": "On compounds of Ce, Yb and the actinides in our tests, it told rightly whether a magnet has a net moment or is an antiferromagnet in 29 of 41, and gave moments to 30 of 43 that have no magnetic order. Its competing phases and elements may have used any of our builds. Put on one zero, their energies agreed within 0.13 meV per atom in nine of ten, but about one magnetic run in fifty ended in another state."}, "notes": ["The moments are spins alone, and a site's is that within a sphere whose radius is about 0.4 of its atom's shortest bond.", "The values with spin–orbit coupling rest on a further run, with no atom moved and the spins started along c. All the others leave it out. A small change in an actinide's spin doesn't show that the coupling matters little.", "The polarisation is averaged over about 0.1 eV.", "Moments that are too large can reverse the polarisation's sign, as they do in iron.", "A partly filled 5f shell has several states in r²SCAN, and a calculation can end in one that is up to 0.1 eV per atom above the lowest, with another gap and another ranking of the magnetic orders. In our tests, r²SCAN's volumes for metals with moments on uranium ran from 4% too small to 7% too large.", "The moments on uranium are the spins alone, without the orbital moment, which opposes the spin and is usually as large or larger. The real moments on uranium, and their order, may be quite different, and in many such metals they vanish.", "In our tests r²SCAN made most magnetic metals' net moments too large, a few by over half. A weak moment can be several times too large, and even a large one may not be real.", "DFT can miss strong correlation in the 5f bands of uranium, so the real states at the Fermi level may be quite different."], "caution": "Some of these results are doubtful; see the notes after them.", "structure": {"cell": {"a": 4.12, "c": 8.544}, "sites": [["Ba", "1a", 0, 0, 0], ["U", "1b", 0, 0, 0.5], ["Ni", "2d", "1/3", "2/3", 0.3123], ["As", "2d", "1/3", "2/3", 0.7264]], "relaxed_in": "r²SCAN", "starting_structure": "a calculated one from the Alexandria database"}, "values": {"magnetic_order": "ferromagnetic", "kind_of_order_is_decided_in_this_method": false, "net_moment_μB_per_formula_unit": 2.04, "magnetisation_T": 0.19, "site_moments_μB": {"Ba": 0.03, "U": 2.0, "Ni": -0.23, "As": -0.03}, "spin_polarisation_at_fermi_level_percent": 66, "with_spin_orbit": {"sizes_of_spin_moments_μB": {"U": 1.85, "Ni": 0.22}, "net_spin_moment_μB_per_formula_unit": 1.93}, "without_it_on_the_same_k_points": {"sizes_of_spin_moments_μB": {"U": 2.01, "Ni": 0.23}, "net_spin_moment_μB_per_formula_unit": 2.04}, "list_of_orders_from_another_structure_or_filling": [{"order": "spins opposed in 2/3 of the U–U pairs at 4.12 Å, 1/3 at 7.14 Å and all at 8.54 Å", "energy_meV_per_magnetic_atom": -58}, {"order": "spins opposed in 2/3 of the U–U pairs at 4.12 Å, 2/3 at 7.14 Å and all at 8.54 Å", "energy_meV_per_magnetic_atom": -17.0}, {"order": "spins opposed in 2/3 of the U–U pairs at 4.12 Å, 2/3 at 7.14 Å and none at 8.54 Å", "energy_meV_per_magnetic_atom": -16.4}, {"order": "spins opposed in none of the U–U pairs at 4.12 Å, none at 7.14 Å and all at 8.54 Å", "energy_meV_per_magnetic_atom": -5.4}, {"order": "parallel spins", "energy_meV_per_magnetic_atom": 0}]}, "ground_state": {"method": "r²SCAN", "program": "dft", "energy_above_hull_meV_per_atom": 0}, "notes_on_the_results": {"notes": ["By their coarse meshes of k-points, the list's energies can be several meV off.", "The magnetic order is undecided, since an order that lay near or below parallel spins in rougher runs has no final run on this structure. The values are for the lowest that has one.", "This is the lowest state found from six collinear starts. The list's distances and energies, per U, are from rougher runs with fewer k-points, on the structure to which parallel spins first relaxed. With the two compared states relaxed and with the full k-points, the best other state (spins opposed in 2/3 of the pairs at 4.12 Å, 2/3 at 7.14 Å and all at 8.54 Å) lies 7.3 meV per U higher. The list leaves out the state without moments, which lies at +534.", "Parallel spins gain 72 meV per U in another structure, to which an opposed order led. Much of that gain may come from another filling of the f orbitals, and not from the atoms' moves.", "Another order, which lay 16.4 meV per U below parallel spins in the rougher runs, has no final run on this state's structure. So their lead may be smaller.", "The list is from before parallel spins gained 72 meV per U, so its differences hold much of that gain, and aren't couplings of the spins."]}}